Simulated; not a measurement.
{"formula": "LaMgCu4", "space_group": "F-43m", "property": "relaxed structure and formation energy", "method": {"name": "r²SCAN", "program": "dft", "known_error": "On alloys and other crystals with few anions or none in our tests, it missed measured formation enthalpies by 0.05 eV per atom and volumes by 1.5% on average. Its competing phases and elements may have used any of our builds. Put on one zero, their energies agreed within 0.13 meV per atom in nine of ten, but about one magnetic run in fifty ended in another state."}, "notes": ["A learned potential took the relaxation's first steps, and DFT finished it. No distortion of lower symmetry was looked for, except any that an order of spins or orbitals brings, so the crystal may be unstable against one.", "The hull is built from a list of measured and predicted phases of these elements, in the same method. Most of those were relaxed by a learned potential and then loosely by DFT, which in a few left the potential's cell as it was.", "In our tests the cohesive energies of 22 transition metals missed by 0.4 eV per atom on average, and a compound carries its elements' errors in proportion.", "The states at the Fermi level are averaged over about 0.1 eV.", "The formation energy is relative to double hcp La, hcp Mg and fcc Cu.", "Our list of phases has no other structure of this formula, so none was compared."], "structure": {"cell": {"a": 7.338}, "sites": [["La", "4a", 0, 0, 0], ["Mg", "4c", 0.25, 0.25, 0.25], ["Cu", "16e", 0.6221, 0.6221, 0.6221]], "relaxed_in": "r²SCAN", "before_relaxation": {"source": "a calculated one from the Alexandria database", "space_group": "F-43m", "cell": {"a": 7.397}, "sites": [["La", "4a", 0, 0, 0], ["Mg", "4c", 0.25, 0.25, 0.25], ["Cu", "16e", 0.6226, 0.6226, 0.6226]]}}, "values": {"formation_energy_eV_per_atom": -0.15, "energy_above_hull_meV_per_atom": 23, "cohesive_energy_eV_per_atom": 3.69, "band_gap_eV": 0.0, "states_at_fermi_level_per_eV_per_atom": 0.49, "unenhanced_sommerfeld_coefficient_mJ_per_K2_per_mol_of_atoms": 1.16, "density_g_per_cm3": 7.02, "volume_Å3_per_atom": 16.46, "magnetic_order": "none", "dimensions_of_bonding": 3, "is_polar": false, "nearest_neighbours_Å": {"Cu–Cu": 2.53, "Mg–Cu": 3.04, "La–Cu": 3.05}, "neighbours": {"La": "12 Cu at 3.05 Å and 4 Mg at 3.18 Å", "Mg": "12 Cu at 3.04 Å and 4 La at 3.18 Å", "Cu": "6 Cu (3 at 2.53 and 3 at 2.66 Å), 3 Mg at 3.04 Å and 3 La at 3.05 Å [icosahedron]"}, "lowest_mixture_of_other_formulas": [{"formula": "LaMgCu5", "space_group": "Pnma", "share_of_atoms": 0.833, "formation_energy_eV_per_atom": -0.171, "structure_is_from": "Alexandria"}, {"formula": "LaMg2Cu", "space_group": "Cmcm", "share_of_atoms": 0.095, "formation_energy_eV_per_atom": -0.171, "structure_is_from": "OQMD"}, {"formula": "LaCu2", "space_group": "P6/mmm", "share_of_atoms": 0.071, "formation_energy_eV_per_atom": -0.195, "structure_is_from": "the Materials Project"}], "energy_above_that_mixture_meV_per_atom": 23}, "notes_on_the_results": {"notes": ["The relaxed crystal is itself among the listed phases, one built by analogy with a form of NdMgCu₄.", "No lower state came from starting with parallel spins."]}, "run_times": {"relaxation_and_ground_state": ["The learned potential PET-MAD, first guess at the structure, which DFT may not use (6 atoms): 11 s on 4 vCPUs (Intel Xeon).", "r²SCAN single point, 5 runs (6 atoms): from 7 s (5×5×5 k-mesh, spin-polarised) to 9 s (1,024 k-points) on 4 vCPUs (AMD EPYC), summing to 41 s.", "r²SCAN relaxation (6 atoms, 7×7×7 k-mesh, 5 steps): 9 s on 4 vCPUs (AMD EPYC).", "r²SCAN single point with band energies (6 atoms, 432 k-points, bands at 96 k-points): 18 s on 4 vCPUs (AMD EPYC).", "Together these used 5.3 vCPU-minutes."]}}